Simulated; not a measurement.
{"material": "monolayer PtSe₂ on HfTe₂", "family": "contacts to monolayer semiconductors", "design": {"channel": "PtSe2", "contact": "HfTe2", "face": null}, "system": "monolayer PtSe₂ on HfTe₂", "channel": "PtSe₂", "contact": "HfTe₂", "contact_structure": "1T", "contact_face": "(0001)", "method": "One unstrained sheet on a slab of the contact, relaxed in r²SCAN+rVV10 by our DFT code, with 0.1 eV of Gaussian smearing, from a structure that the learned potential PET-MAD had chosen and relaxed. The free sheet's HSE06 band edges, with spin–orbit shifts from r²SCAN in VASP, are placed by the electrostatic potential at the sheet's innermost atoms. The values are the cells' weighted mean.", "check_against_measurements": {"summary": "Against published spectra of 18 monolayers on clean conductors (such as those of Bruix et al.), hole barriers were 0.20 eV off (root mean square, and 0.64 at worst), and the change from one channel to another 0.13 eV off, while three monolayer transistors' electron barriers (Xing et al. and Liu et al.) were 0.16 to 0.63 eV under the calculated ones. The change from one contact to another is much less sure: in those spectra it was 0.23 eV off, no better than predicting no change (0.20), and in devices, mostly of thicker flakes that were calculated as one sheet, it was 0.34 eV off against 0.42, a gain that rests on one laboratory's series, with only 5 of 14 large calculated changes measured at half their size or more. One more measured contact gave no result, as its relaxation didn't settle. A later comparison, with one spectrum each of MoSSe, WSSe, PtTe₂, phosphorene, arsenene and PbI₂ (such as that of Sakano et al.), was worse: their hole barriers were 0.38 eV off (0.73 for phosphorene), and a change of channel 0.41 eV, against 0.73 for predicting none. Beyond those, only the dichalcogenides of Mo and W, PtSe₂, InSe and GaSe were compared. The other properties, the metallic compounds and most of the other contacts weren't.", "properties": {"electron barrier": {"bar": "missed, with an error of 0.23 eV in a change of contact in spectra, against 0.20 for predicting no change, though it met the bar in devices and, over all the spectra, for a change of channel", "least_change_taken_as_resolved": "0.45 eV"}, "hole barrier": {"bar": "missed, with an error of 0.23 eV in a change of contact in spectra, against 0.20 for predicting no change, though it met the bar in devices and, over all the spectra, for a change of channel", "least_change_taken_as_resolved": "0.45 eV"}}, "failed": {"a barrier's change between two contacts, against spectra": "an error in a change of 0.23 eV, against a bar of 0.40 and 0.20 for predicting no change, though it beat that against devices"}}, "limits": "This is an ideal, clean and static contact to an undoped sheet, unlike a metal that is evaporated straight onto one. The free sheet's edges are moved rigidly, which leaves out the contact's screening of the gap and the mixing of their states. Barriers read from transistors can be far lower. Only pure Fe, Co and Ni have spin, and no charge density wave is looked for, though a contact's free top layer can relax into one. The sheet can shift one thin slab's work function by up to about 0.3 eV.", "definitions": "The electron barrier is the sheet's conduction edge less the Fermi level, and the hole barrier the Fermi level less its valence edge. The spacing is between the two facing planes of atoms. The work of separation parts the two without letting either relax.", "free_sheet": {"structure": "1T", "lattice_A": [3.684, 3.684], "ionisation_energy_eV": 5.874, "electron_affinity_eV": 4.133}, "values": {"electron_barrier_eV": 0.794, "hole_barrier_eV": 0.947, "work_function_of_slab_underside_eV": 4.88, "vacuum_level_change_on_adding_sheet_eV": 0.048, "rigid_work_of_separation_J_per_m2": 0.25, "spacing_between_outer_planes_A": 3.532}, "cells": [{"contact_thickness": "2 layers", "contact_strains": [0.0099, 0.0099], "area_A2": 223.37, "weight": 0.781, "values": {"electron_barrier_eV": 0.822, "hole_barrier_eV": 0.919, "work_function_of_slab_underside_eV": 4.91, "vacuum_level_change_on_adding_sheet_eV": 0.046, "rigid_work_of_separation_J_per_m2": 0.246, "spacing_between_outer_planes_A": 3.532}, "largest_force_eV_per_A": 0.029, "structure_from_learned_potential": {"cell_A": [[-1.842, -15.954, 0.0], [12.896, -9.572, 0.0], [0.0, 0.0, 30.444]], "symbols": ["Pt", "Se", "Se", "Pt", "Se", "Se", "Pt", "Se", "Se", "Pt", "Se", "Se", "Pt", "Se", "Se", "Pt", "Se", "Se", "Pt", "Se", "Se", "Pt", "Se", "Se", "Pt", "Se", "Se", "Pt", "Se", "Se", "Pt", "Se", "Se", "Pt", "Se", "Se", "Pt", "Se", "Se", "Pt", "Se", "Se", "Pt", "Se", "Se", "Pt", "Se", "Se", "Pt", "Se", "Se", "Pt", "Se", "Se", "Pt", "Se", "Se", "Te", "Te", "Te", "Te", "Te", "Te", "Te", "Te", "Te", "Te", "Te", "Te", "Te", "Te", "Te", "Te", "Hf", "Hf", "Hf", "Hf", "Hf", "Hf", "Hf", "Hf", "Hf", "Hf", "Hf", "Hf", "Hf", "Hf", "Hf", "Hf", "Te", "Te", "Te", "Te", "Te", "Te", "Te", "Te", "Te", "Te", "Te", "Te", "Te", "Te", "Te", "Te", "Te", "Te", "Te", "Te", "Te", "Te", "Te", "Te", "Te", "Te", "Te", "Te", "Te", "Te", "Te", "Te", "Hf", "Hf", "Hf", "Hf", "Hf", "Hf", "Hf", "Hf", "Hf", "Hf", "Hf", "Hf", "Hf", "Hf", "Hf", "Hf", "Te", "Te", "Te", "Te", "Te", "Te", "Te", "Te", "Te", "Te", "Te", "Te", "Te", "Te", "Te", "Te"], "positions_A": [[14.737, -36.734, 22.104], [14.743, -34.61, 23.444], [16.576, -35.676, 20.775], [12.899, -33.537, 22.117], [12.895, -31.402, 23.44], [14.751, -32.492, 20.79], [11.053, -30.346, 22.101], [11.058, -28.222, 23.44], [12.89, -29.293, 20.762], [20.263, -39.927, 22.102], [20.256, -37.802, 23.439], [22.095, -38.857, 20.78], [18.426, -36.733, 22.094], [18.433, -34.61, 23.439], [20.27, -35.65, 20.789], [16.587, -33.548, 22.108], [16.571, -31.42, 23.44], [18.422, -32.478, 20.771], [14.737, -30.353, 22.095], [14.74, -28.228, 23.432], [16.575, -29.28, 20.776], [12.901, -27.165, 22.098], [12.901, -25.038, 23.436], [14.741, -26.09, 20.767], [11.057, -23.97, 22.102], [11.047, -21.841, 23.432], [12.899, -22.91, 20.768], [22.104, -36.732, 22.115], [22.109, -34.598, 23.442], [23.946, -35.68, 20.8], [20.269, -33.533, 22.107], [20.265, -31.402, 23.439], [22.116, -32.478, 20.775], [18.414, -30.352, 22.107], [18.416, -28.225, 23.442], [20.245, -29.292, 20.788], [16.58, -27.157, 22.103], [16.583, -25.025, 23.436], [18.433, -26.093, 20.801], [14.739, -23.969, 22.098], [14.731, -21.843, 23.436], [16.575, -22.905, 20.768], [12.89, -20.779, 22.099], [12.894, -18.654, 23.44], [14.73, -19.707, 20.802], [11.059, -17.588, 22.101], [11.054, -15.46, 23.439], [12.905, -16.515, 20.781], [22.107, -30.348, 22.094], [22.117, -28.228, 23.438], [23.947, -29.278, 20.762], [20.268, -27.164, 22.114], [20.262, -25.03, 23.44], [22.11, -26.107, 20.78], [18.426, -23.962, 22.098], [18.426, -21.836, 23.432], [20.273, -22.907, 20.762], [8.306, -19.147, 17.343], [5.06, -16.772, 17.31], [1.847, -14.371, 17.35], [-1.372, -11.978, 17.357], [8.755, -15.158, 17.345], [5.529, -12.776, 17.36], [2.32, -10.387, 17.311], [-0.925, -7.996, 17.344], [9.219, -11.194, 17.341], [5.993, -8.77, 17.345], [2.755, -6.389, 17.342], [-0.445, -4.003, 17.345], [9.663, -7.199, 17.343], [6.467, -4.806, 17.344], [3.228, -2.401, 17.358], [0.004, 0.004, 17.311], [9.679, -17.292, 15.612], [6.459, -14.902, 15.617], [3.242, -12.525, 15.61], [0.006, -10.12, 15.614], [10.151, -13.313, 15.613], [6.913, -10.917, 15.628], [3.698, -8.515, 15.613], [0.465, -6.137, 15.614], [10.593, -9.324, 15.612], [7.378, -6.93, 15.601], [4.158, -4.531, 15.628], [0.934, -2.145, 15.616], [9.224, -21.292, 15.628], [6.004, -18.902, 15.613], [2.759, -16.502, 15.608], [-0.443, -14.095, 15.607], [7.375, -17.025, 13.884], [4.153, -14.638, 13.88], [0.931, -12.237, 13.878], [10.595, -19.424, 13.888], [7.834, -13.035, 13.89], [4.618, -10.646, 13.887], [1.386, -8.252, 13.883], [11.06, -15.432, 13.88], [8.29, -9.059, 13.882], [5.068, -6.648, 13.882], [1.853, -4.265, 13.89], [11.522, -11.445, 13.883], [6.925, -21.017, 13.882], [3.688, -18.63, 13.887], [0.462, -16.23, 13.879], [10.134, -23.404, 13.886], [8.29, -19.145, 10.462], [5.066, -16.752, 10.462], [1.842, -14.359, 10.462], [-1.382, -11.966, 10.462], [8.751, -15.156, 10.462], [5.527, -12.763, 10.462], [2.303, -10.37, 10.462], [-0.921, -7.977, 10.462], [9.211, -11.168, 10.462], [5.987, -8.775, 10.462], [2.763, -6.382, 10.462], [-0.461, -3.988, 10.462], [9.672, -7.179, 10.462], [6.448, -4.786, 10.462], [3.224, -2.393, 10.462], [0.0, 0.0, 10.462], [9.672, -17.284, 8.734], [6.448, -14.89, 8.734], [3.224, -12.497, 8.734], [0.0, -10.104, 8.734], [10.132, -13.295, 8.734], [6.908, -10.902, 8.734], [3.684, -8.509, 8.734], [0.461, -6.116, 8.734], [10.593, -9.307, 8.734], [7.369, -6.913, 8.734], [4.145, -4.52, 8.734], [0.921, -2.127, 8.734], [9.211, -21.272, 8.734], [5.987, -18.879, 8.734], [2.763, -16.486, 8.734], [-0.461, -14.093, 8.734], [7.369, -17.018, 7.0], [4.145, -14.625, 7.0], [0.921, -12.232, 7.0], [10.593, -19.411, 7.0], [7.829, -13.029, 7.0], [4.606, -10.636, 7.0], [1.382, -8.243, 7.0], [11.053, -15.422, 7.0], [8.29, -9.041, 7.0], [5.066, -6.648, 7.0], [1.842, -4.254, 7.0], [11.514, -11.434, 7.0], [6.908, -21.006, 7.0], [3.684, -18.613, 7.0], [0.461, -16.22, 7.0], [10.132, -23.399, 7.0]]}, "structure_after_dft": {"cell_A": [[-1.842, -15.954, 0.0], [12.896, -9.572, 0.0], [0.0, 0.0, 30.444]], "symbols": ["Pt", "Se", "Se", "Pt", "Se", "Se", "Pt", "Se", "Se", "Pt", "Se", "Se", "Pt", "Se", "Se", "Pt", "Se", "Se", "Pt", "Se", "Se", "Pt", "Se", "Se", "Pt", "Se", "Se", "Pt", "Se", "Se", "Pt", "Se", "Se", "Pt", "Se", "Se", "Pt", "Se", "Se", "Pt", "Se", "Se", "Pt", "Se", "Se", "Pt", "Se", "Se", "Pt", "Se", "Se", "Pt", "Se", "Se", "Pt", "Se", "Se", "Te", "Te", "Te", "Te", "Te", "Te", "Te", "Te", "Te", "Te", "Te", "Te", "Te", "Te", "Te", "Te", "Hf", "Hf", "Hf", "Hf", "Hf", "Hf", "Hf", "Hf", "Hf", "Hf", "Hf", "Hf", "Hf", "Hf", "Hf", "Hf", "Te", "Te", "Te", "Te", "Te", "Te", "Te", "Te", "Te", "Te", "Te", "Te", "Te", "Te", "Te", "Te", "Te", "Te", "Te", "Te", "Te", "Te", "Te", "Te", "Te", "Te", "Te", "Te", "Te", "Te", "Te", "Te", "Hf", "Hf", "Hf", "Hf", "Hf", "Hf", "Hf", "Hf", "Hf", "Hf", "Hf", "Hf", "Hf", "Hf", "Hf", "Hf", "Te", "Te", "Te", "Te", "Te", "Te", "Te", "Te", "Te", "Te", "Te", "Te", "Te", "Te", "Te", "Te"], "positions_A": [[14.732, -36.735, 22.124], [14.739, -34.611, 23.454], [16.572, -35.675, 20.792], [12.896, -33.541, 22.133], [12.893, -31.405, 23.446], [14.747, -32.492, 20.802], [11.049, -30.348, 22.12], [11.054, -28.223, 23.448], [12.889, -29.294, 20.782], [20.26, -39.93, 22.12], [20.252, -37.804, 23.446], [22.093, -38.86, 20.797], [18.421, -36.735, 22.112], [18.429, -34.613, 23.448], [20.267, -35.656, 20.802], [16.582, -33.549, 22.127], [16.568, -31.421, 23.449], [18.42, -32.48, 20.795], [14.735, -30.354, 22.112], [14.739, -28.231, 23.44], [16.577, -29.281, 20.794], [12.898, -27.166, 22.117], [12.897, -25.043, 23.448], [14.74, -26.092, 20.79], [11.054, -23.974, 22.122], [11.045, -21.846, 23.439], [12.897, -22.913, 20.79], [22.1, -36.735, 22.132], [22.106, -34.603, 23.452], [23.944, -35.682, 20.811], [20.265, -33.537, 22.126], [20.264, -31.406, 23.448], [22.112, -32.483, 20.791], [18.414, -30.353, 22.127], [18.416, -28.226, 23.454], [20.247, -29.293, 20.801], [16.579, -27.158, 22.124], [16.582, -25.027, 23.449], [18.431, -26.096, 20.813], [14.736, -23.971, 22.123], [14.727, -21.843, 23.449], [16.572, -22.907, 20.79], [12.888, -20.782, 22.118], [12.894, -18.657, 23.449], [14.728, -19.71, 20.813], [11.057, -17.59, 22.12], [11.052, -15.462, 23.45], [12.902, -16.518, 20.798], [22.105, -30.352, 22.11], [22.115, -28.232, 23.445], [23.947, -29.282, 20.782], [20.265, -27.166, 22.132], [20.259, -25.035, 23.449], [22.109, -26.109, 20.797], [18.422, -23.966, 22.118], [18.423, -21.839, 23.44], [20.269, -22.91, 20.783], [8.305, -19.146, 17.262], [5.062, -16.768, 17.244], [1.848, -14.369, 17.272], [-1.374, -11.979, 17.279], [8.757, -15.16, 17.266], [5.53, -12.774, 17.28], [2.319, -10.385, 17.244], [-0.922, -7.991, 17.265], [9.222, -11.191, 17.259], [5.995, -8.773, 17.269], [2.755, -6.389, 17.26], [-0.449, -4.003, 17.265], [9.665, -7.195, 17.268], [6.464, -4.805, 17.268], [3.231, -2.401, 17.28], [0.006, 0.002, 17.244], [9.681, -17.295, 15.531], [6.457, -14.898, 15.544], [3.232, -12.514, 15.534], [0.003, -10.115, 15.543], [10.138, -13.309, 15.53], [6.913, -10.915, 15.554], [3.696, -8.519, 15.535], [0.465, -6.124, 15.53], [10.598, -9.314, 15.535], [7.375, -6.925, 15.524], [4.151, -4.53, 15.553], [0.93, -2.142, 15.544], [9.22, -21.284, 15.554], [5.992, -18.894, 15.536], [2.765, -16.495, 15.533], [-0.45, -14.1, 15.532], [7.374, -17.026, 13.811], [4.153, -14.634, 13.808], [0.926, -12.24, 13.808], [10.599, -19.427, 13.81], [7.829, -13.037, 13.81], [4.619, -10.648, 13.811], [1.386, -8.255, 13.811], [11.059, -15.433, 13.802], [8.294, -9.058, 13.809], [5.067, -6.652, 13.809], [1.853, -4.261, 13.81], [11.522, -11.444, 13.811], [6.921, -21.015, 13.809], [3.686, -18.629, 13.811], [0.466, -16.232, 13.807], [10.136, -23.402, 13.81], [8.29, -19.145, 10.515], [5.066, -16.752, 10.515], [1.842, -14.359, 10.515], [-1.382, -11.966, 10.515], [8.751, -15.156, 10.515], [5.527, -12.763, 10.515], [2.303, -10.37, 10.515], [-0.921, -7.977, 10.515], [9.211, -11.168, 10.515], [5.987, -8.775, 10.515], [2.763, -6.382, 10.515], [-0.461, -3.988, 10.515], [9.672, -7.179, 10.515], [6.448, -4.786, 10.515], [3.224, -2.393, 10.515], [0.0, 0.0, 10.515], [9.672, -17.284, 8.789], [6.448, -14.89, 8.789], [3.224, -12.497, 8.789], [0.0, -10.104, 8.789], [10.132, -13.295, 8.789], [6.908, -10.902, 8.789], [3.684, -8.509, 8.789], [0.461, -6.116, 8.789], [10.593, -9.307, 8.789], [7.369, -6.913, 8.789], [4.145, -4.52, 8.789], [0.921, -2.127, 8.789], [9.211, -21.272, 8.789], [5.987, -18.879, 8.789], [2.763, -16.486, 8.789], [-0.461, -14.093, 8.789], [7.369, -17.018, 7.06], [4.145, -14.625, 7.06], [0.921, -12.232, 7.06], [10.593, -19.411, 7.06], [7.829, -13.029, 7.06], [4.606, -10.636, 7.06], [1.382, -8.243, 7.06], [11.053, -15.422, 7.06], [8.29, -9.041, 7.06], [5.066, -6.648, 7.06], [1.842, -4.254, 7.06], [11.514, -11.434, 7.06], [6.908, -21.006, 7.06], [3.684, -18.613, 7.06], [0.461, -16.22, 7.06], [10.132, -23.399, 7.06]]}}, {"contact_thickness": "2 layers", "contact_strains": [-0.0354, -0.0354], "area_A2": 152.83, "weight": 0.219, "values": {"electron_barrier_eV": 0.695, "hole_barrier_eV": 1.046, "work_function_of_slab_underside_eV": 4.773, "vacuum_level_change_on_adding_sheet_eV": 0.057, "rigid_work_of_separation_J_per_m2": 0.264, "spacing_between_outer_planes_A": 3.533}, "largest_force_eV_per_A": 0.034, "structure_from_learned_potential": {"cell_A": [[-3.684, 12.763, 0.0], [-9.211, -9.572, 0.0], [0.0, 0.0, 30.857]], "symbols": ["Pt", "Se", "Se", "Pt", "Se", "Se", "Pt", "Se", "Se", "Pt", "Se", "Se", "Pt", "Se", "Se", "Pt", "Se", "Se", "Pt", "Se", "Se", "Pt", "Se", "Se", "Pt", "Se", "Se", "Pt", "Se", "Se", "Pt", "Se", "Se", "Pt", "Se", "Se", "Pt", "Se", "Se", "Te", "Te", "Te", "Te", "Te", "Te", "Te", "Te", "Te", "Te", "Te", "Te", "Hf", "Hf", "Hf", "Hf", "Hf", "Hf", "Hf", "Hf", "Hf", "Hf", "Hf", "Hf", "Te", "Te", "Te", "Te", "Te", "Te", "Te", "Te", "Te", "Te", "Te", "Te", "Te", "Te", "Te", "Te", "Te", "Te", "Te", "Te", "Te", "Te", "Te", "Te", "Hf", "Hf", "Hf", "Hf", "Hf", "Hf", "Hf", "Hf", "Hf", "Hf", "Hf", "Hf", "Te", "Te", "Te", "Te", "Te", "Te", "Te", "Te", "Te", "Te", "Te", "Te"], "positions_A": [[-11.66, 1.225, 22.436], [-11.637, 3.334, 23.804], [-9.81, 2.307, 21.125], [-13.498, 4.406, 22.506], [-13.492, 6.543, 23.829], [-11.668, 5.464, 21.153], [-15.341, 7.611, 22.497], [-15.348, 9.763, 23.785], [-13.503, 8.649, 21.137], [-9.811, 4.42, 22.466], [-9.821, 6.544, 23.808], [-7.966, 5.493, 21.143], [-11.666, 7.601, 22.47], [-11.694, 9.732, 23.795], [-9.836, 8.68, 21.142], [-13.512, 10.801, 22.43], [-13.514, 12.922, 23.772], [-11.661, 11.886, 21.135], [-7.987, 7.619, 22.469], [-8.002, 9.733, 23.821], [-6.162, 8.687, 21.139], [-9.841, 10.804, 22.486], [-9.853, 12.924, 23.84], [-7.999, 11.888, 21.206], [-11.663, 14.002, 22.472], [-11.662, 16.131, 23.815], [-9.794, 15.074, 21.199], [-4.295, 7.621, 22.442], [-4.283, 9.736, 23.786], [-2.459, 8.674, 21.094], [-6.148, 10.801, 22.494], [-6.127, 12.914, 23.857], [-4.322, 11.862, 21.16], [-7.982, 13.998, 22.549], [-7.977, 16.15, 23.854], [-6.14, 15.037, 21.219], [-9.813, 17.202, 22.495], [-9.819, 19.344, 23.805], [-7.963, 18.238, 21.157], [0.005, 0.033, 17.698], [-1.848, 6.394, 17.726], [-2.771, 2.675, 17.674], [-3.663, -1.053, 17.68], [-4.592, -4.781, 17.715], [-4.597, 9.055, 17.724], [-5.541, 5.314, 17.704], [-6.448, 1.588, 17.686], [-7.349, -2.128, 17.71], [-8.289, -5.826, 17.71], [-9.217, 4.264, 17.715], [-10.128, 0.54, 17.732], [-2.136, 0.542, 15.873], [-3.989, 6.917, 15.911], [-4.918, 3.193, 15.878], [-5.822, -0.538, 15.883], [-6.738, -4.253, 15.897], [-6.738, 9.568, 15.894], [-7.677, 5.851, 15.896], [-8.601, 2.129, 15.9], [-9.509, -1.592, 15.916], [-10.432, -5.3, 15.893], [-11.352, 4.804, 15.893], [-12.27, 1.072, 15.91], [-5.204, 11.17, 14.077], [-3.376, 4.808, 14.079], [-4.298, 1.072, 14.064], [-5.209, -2.658, 14.074], [-9.821, 6.395, 14.073], [-6.133, 7.449, 14.082], [-7.073, 3.731, 14.074], [-7.99, 0.006, 14.085], [-8.897, -3.701, 14.085], [-9.816, -7.422, 14.07], [-10.747, 2.669, 14.084], [-11.662, -1.053, 14.098], [0.0, 0.0, 10.622], [-1.842, 6.382, 10.622], [-2.763, 2.659, 10.622], [-3.684, -1.064, 10.622], [-4.606, -4.786, 10.622], [-4.606, 9.041, 10.622], [-5.527, 5.318, 10.622], [-6.448, 1.595, 10.622], [-7.369, -2.127, 10.622], [-8.29, -5.85, 10.622], [-9.211, 4.254, 10.622], [-10.132, 0.532, 10.622], [-2.149, 0.532, 8.811], [-3.992, 6.913, 8.811], [-4.913, 3.191, 8.811], [-5.834, -0.532, 8.811], [-6.755, -4.254, 8.811], [-6.755, 9.572, 8.811], [-7.676, 5.85, 8.811], [-8.597, 2.127, 8.811], [-9.518, -1.595, 8.811], [-10.439, -5.318, 8.811], [-11.36, 4.786, 8.811], [-12.282, 1.064, 8.811], [-5.22, 11.168, 7.0], [-3.377, 4.786, 7.0], [-4.298, 1.064, 7.0], [-5.22, -2.659, 7.0], [-9.825, 6.382, 7.0], [-6.141, 7.445, 7.0], [-7.062, 3.723, 7.0], [-7.983, 0.0, 7.0], [-8.904, -3.723, 7.0], [-9.825, -7.445, 7.0], [-10.746, 2.659, 7.0], [-11.667, -1.064, 7.0]]}, "structure_after_dft": {"cell_A": [[-3.684, 12.763, 0.0], [-9.211, -9.572, 0.0], [0.0, 0.0, 30.857]], "symbols": ["Pt", "Se", "Se", "Pt", "Se", "Se", "Pt", "Se", "Se", "Pt", "Se", "Se", "Pt", "Se", "Se", "Pt", "Se", "Se", "Pt", "Se", "Se", "Pt", "Se", "Se", "Pt", "Se", "Se", "Pt", "Se", "Se", "Pt", "Se", "Se", "Pt", "Se", "Se", "Pt", "Se", "Se", "Te", "Te", "Te", "Te", "Te", "Te", "Te", "Te", "Te", "Te", "Te", "Te", "Hf", "Hf", "Hf", "Hf", "Hf", "Hf", "Hf", "Hf", "Hf", "Hf", "Hf", "Hf", "Te", "Te", "Te", "Te", "Te", "Te", "Te", "Te", "Te", "Te", "Te", "Te", "Te", "Te", "Te", "Te", "Te", "Te", "Te", "Te", "Te", "Te", "Te", "Te", "Hf", "Hf", "Hf", "Hf", "Hf", "Hf", "Hf", "Hf", "Hf", "Hf", "Hf", "Hf", "Te", "Te", "Te", "Te", "Te", "Te", "Te", "Te", "Te", "Te", "Te", "Te"], "positions_A": [[-11.666, 1.224, 22.449], [-11.652, 3.336, 23.8], [-9.816, 2.303, 21.134], [-13.505, 4.408, 22.498], [-13.5, 6.539, 23.818], [-11.666, 5.468, 21.156], [-15.346, 7.608, 22.491], [-15.349, 9.751, 23.783], [-13.504, 8.653, 21.141], [-9.819, 4.418, 22.478], [-9.825, 6.542, 23.811], [-7.975, 5.489, 21.153], [-11.668, 7.602, 22.479], [-11.688, 9.733, 23.794], [-9.834, 8.674, 21.151], [-13.513, 10.8, 22.445], [-13.515, 12.922, 23.774], [-11.663, 11.876, 21.138], [-7.988, 7.614, 22.481], [-7.999, 9.735, 23.815], [-6.159, 8.679, 21.145], [-9.838, 10.801, 22.486], [-9.845, 12.927, 23.82], [-7.997, 11.875, 21.187], [-11.667, 13.997, 22.474], [-11.664, 16.125, 23.809], [-9.808, 15.069, 21.181], [-4.298, 7.614, 22.455], [-4.291, 9.734, 23.784], [-2.46, 8.672, 21.111], [-6.149, 10.798, 22.49], [-6.136, 12.917, 23.831], [-4.317, 11.861, 21.155], [-7.984, 13.994, 22.519], [-7.978, 16.135, 23.83], [-6.138, 15.041, 21.193], [-9.818, 17.193, 22.493], [-9.82, 19.33, 23.803], [-7.972, 18.238, 21.154], [0.003, 0.028, 17.616], [-1.846, 6.387, 17.641], [-2.771, 2.67, 17.589], [-3.667, -1.055, 17.596], [-4.596, -4.784, 17.624], [-4.602, 9.051, 17.639], [-5.54, 5.312, 17.619], [-6.444, 1.588, 17.602], [-7.349, -2.129, 17.627], [-8.288, -5.832, 17.622], [-9.215, 4.262, 17.627], [-10.126, 0.539, 17.648], [-2.141, 0.542, 15.794], [-3.991, 6.919, 15.835], [-4.918, 3.197, 15.797], [-5.828, -0.534, 15.803], [-6.748, -4.249, 15.814], [-6.744, 9.573, 15.813], [-7.678, 5.853, 15.812], [-8.6, 2.13, 15.823], [-9.515, -1.59, 15.843], [-10.436, -5.303, 15.814], [-11.356, 4.8, 15.812], [-12.276, 1.071, 15.838], [-5.203, 11.167, 14.009], [-3.378, 4.805, 14.009], [-4.298, 1.068, 13.994], [-5.21, -2.66, 14.003], [-9.822, 6.39, 14.004], [-6.132, 7.447, 14.013], [-7.073, 3.725, 14.004], [-7.991, -0.0, 14.017], [-8.902, -3.705, 14.016], [-9.818, -7.427, 14.0], [-10.747, 2.662, 14.017], [-11.662, -1.057, 14.032], [0.0, 0.0, 10.692], [-1.842, 6.382, 10.692], [-2.763, 2.659, 10.692], [-3.684, -1.064, 10.692], [-4.606, -4.786, 10.692], [-4.606, 9.041, 10.692], [-5.527, 5.318, 10.692], [-6.448, 1.595, 10.692], [-7.369, -2.127, 10.692], [-8.29, -5.85, 10.692], [-9.211, 4.254, 10.692], [-10.132, 0.532, 10.692], [-2.149, 0.532, 8.889], [-3.992, 6.913, 8.889], [-4.913, 3.191, 8.889], [-5.834, -0.532, 8.889], [-6.755, -4.254, 8.889], [-6.755, 9.572, 8.889], [-7.676, 5.85, 8.889], [-8.597, 2.127, 8.889], [-9.518, -1.595, 8.889], [-10.439, -5.318, 8.889], [-11.36, 4.786, 8.889], [-12.282, 1.064, 8.889], [-5.22, 11.168, 7.081], [-3.377, 4.786, 7.081], [-4.298, 1.064, 7.081], [-5.22, -2.659, 7.081], [-9.825, 6.382, 7.081], [-6.141, 7.445, 7.081], [-7.062, 3.723, 7.081], [-7.983, 0.0, 7.081], [-8.904, -3.723, 7.081], [-9.825, -7.445, 7.081], [-10.746, 2.659, 7.081], [-11.667, -1.064, 7.081]]}}], "run_times": ["starting structure from the learned potential PET-MAD, 2 runs (111 to 153 atoms): 37 to 42 s each on 16 vCPUs (Intel Xeon).", "r²SCAN+rVV10 relaxation in our DFT code, 2 runs (111 to 153 atoms): 776 to 1,388 s each on 60 vCPUs (AMD EPYC).", "r²SCAN+rVV10 single point in our DFT code, 2 runs (111 to 153 atoms): 448 to 478 s each on 60 vCPUs (AMD EPYC).", "r²SCAN+rVV10 single points on the whole and its two parts in our DFT code, 2 runs (111 to 153 atoms): 188 to 349 s each on 60 vCPUs (AMD EPYC)."]}